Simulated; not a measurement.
{"formula": "FeAu2ScO6", "space_group": "C2/c", "property": "band gap", "method": {"name": "HSE06, without phonons or spin–orbit coupling, but for the values that name the coupling", "program": "dft", "known_error": "In our tests on 44 magnetic insulators of 3d metals, HSE06 missed the measured gap, mostly an edge of absorption, by 0.7 eV on average, and was usually too wide."}, "notes": ["That is with the moments along c, and is only an estimate, since a magnet's band edges may be other states in the two methods.", "Coordinates of k are in the reciprocal axes of the conventional cell.", "The remaining notes are on the crystal's structure and ground state.", "r²SCAN+U can choose the wrong magnetic order, or give one to a crystal that really has none."], "structure": {"cell": {"a": 11.655, "b": 7.42, "c": 5.869, "beta": 104.79}, "sites": [["Fe", "4e", 0, 0.1897, 0.25], ["Au", "8f", 0.243, 0.1354, 0.7395], ["Sc", "4e", 0, 0.6251, 0.25], ["O", "8f", 0.0743, 0.1859, 0.585], ["O", "8f", 0.0869, 0.413, 0.1261], ["O", "8f", 0.1776, 0.1169, 0.2182]], "relaxed_in": "r²SCAN+U (U = 2.5 eV on Fe)", "starting_structure": "a calculated one from the Alexandria database"}, "values": {"band_gap_eV": 2.11, "gap_type": "direct", "valence_top_at": "zone-boundary point k = (0, 0, 0.5)", "conduction_bottom_at": "zone-boundary point k = (0, 0, 0.5)", "least_direct_gap_eV": 2.11, "band_gap_with_spin_orbit_eV": 2.11, "sizes_of_the_largest_moments_within_atomic_spheres_μB": {"Fe": 3.96, "O": 0.11}}, "ground_state": {"method": "r²SCAN+U", "program": "dft", "energy_above_hull_meV_per_atom": 133, "band_gap_eV": 0.96, "band_gap_with_spin_orbit_eV": 0.96, "magnetic_order": "antiferromagnetic"}, "notes_on_the_results": {"notes": ["Spin–orbit coupling doesn't change the gap in r²SCAN+U on this structure, and so is taken not to change HSE06's."]}, "run_times": {"this_property": ["HSE06 single point with band energies (20 atoms, 36 k-points, bands at 4 k-points, spin-polarised): 65 s on 16 vCPUs (AMD EPYC)."]}}